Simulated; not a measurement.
{"material": "amorphous Mg₀.₈La₀.₂O₁.₁ on GaN", "family": "amorphous insulators on GaN and silicon carbide", "design": {"channel": "GaN", "host": "Mg", "guest": "La", "share": 0.2, "nitrogen": 0}, "what": "one cell of amorphous Mg₀.₈La₀.₂O₁.₁", "formula": "La12Mg48O66", "method": "Quenched from the melt with the learned potential PET-MAD, which also gave the vibrations, and relaxed with its cell in r²SCAN (our DFT code). The gap with vibrations is from one snapshot, so its difference from the gap at rest is noisy. A gap is at Γ. It passes over one filled level for every 20 anions, and up to as many empty ones that are spread over fewer than ten atoms. The optical permittivity is from r²SCAN in VASP.", "check_against_measurements": {"summary": "Barriers for holes were compared with 18 photoemission values from three groups, mostly of simple oxides on GaN. A change of insulator within one group's values was 0.63 eV off, against 1.03 eV for predicting no change, but among the metal oxides alone it was hardly better than predicting no change. Barriers for electrons failed the same check (1.6 eV off, no better than no change), and oxynitrides, the interface's own dipole and the other properties are unchecked.", "properties": {"barrier for holes": {"bar": "missed, with an error in a change of 0.63 eV, where 0.5 was allowed and predicting no change gives 1.03", "least_change_taken_as_resolved": "0.65 eV"}}, "failed": {"barrier for electrons": "an error in a change of 1.63 eV, against a bar of 0.50 and 1.60 for predicting no change"}}, "known_limit": "Against 12 measured cases on GaN and SiC, ten of this method's conduction edges were within about 0.8 eV, as often high as low. MgO's was about 3 eV too low, and that of an oxide of Al and Ti 1.5 eV too high. So a change in the barrier for electrons between insulators was no better than predicting none.", "caveats": ["By our own rule, a cell is partly crystallised if its cations' strongest Bragg peak is over half a perfect crystal's. Glassy ones have 0.15 to 0.4 of it, and some lie between.", "The hybrid's gaps of these glasses can miss those of real films by about 2 eV either way. Silica's is 9.9 eV against a measured 8.9 (Afanas'ev and Stesmans, 2000), and MgO's barriers on GaN are 2.3 eV for holes and 0.1 for electrons, against a measured 1.2 and 2.8 (Supardan and colleagues, 2019)."], "quench_ps": 14.1, "partly_crystallised": false, "density_g_cm3": 3.942, "optical_permittivity_zz": 3.316, "gap_ev": {"r2scan": 3.48, "hse06": 4.436, "dielectric_dependent_pbe0": 5.637, "dielectric_dependent_pbe0_with_vibrations": 5.464}, "cations": {"La": {"anions_around": 6.75, "median_bond_angstrom": 2.477}, "Mg": {"anions_around": 4.5, "median_bond_angstrom": 2.017}}, "largest_force_left_ev_angstrom": 0.042, "structure_from_learned_potential": {"lattice_angstrom": [[11.78, 0.0, 0.0], [0.0, 11.78, 0.0], [0.0, 0.0, 11.78]], "sites_fractional": [["Mg", 0.6835, 0.7875, 0.1402], ["O", 0.5811, 0.5751, 0.4177], ["O", 0.9258, 0.1777, 0.554], ["O", 0.1385, 0.2817, 0.6213], ["O", 0.0755, 0.2253, 0.8368], ["O", 0.2554, 0.6116, 0.8101], ["O", 0.4837, 0.1712, 0.5024], ["Mg", 0.3594, 0.1513, 0.3914], ["O", 0.9066, 0.4671, 0.0536], ["Mg", 0.5336, 0.1026, 0.9969], ["O", 0.3084, 0.9235, 0.6852], ["O", 0.4391, 0.4779, 0.8693], ["O", 0.4455, 0.7409, 0.8112], ["O", 0.8436, 0.2272, 0.7818], ["Mg", 0.1924, 0.1573, 0.7289], ["O", 0.2203, 0.3807, 0.9626], ["Mg", 0.4411, 0.5458, 0.5136], ["Mg", 0.1478, 0.2886, 0.2348], ["Mg", 0.2062, 0.6883, 0.5421], ["Mg", 0.4045, 0.3956, 0.2647], ["O", 0.6244, 0.7648, 0.623], ["Mg", 0.1875, 0.8009, 0.0974], ["Mg", 0.9704, 0.7091, 0.1151], ["La", 0.3439, 0.8903, 0.3222], ["Mg", 0.7617, 0.2107, 0.6321], ["Mg", 0.9505, 0.5387, 0.5277], ["Mg", 0.4159, 0.5908, 0.7298], ["Mg", 0.0973, 0.1512, 0.5119], ["O", 0.8885, 0.1752, 0.0625], ["La", 0.0954, 0.9381, 0.8218], ["La", 0.3684, 0.6392, 0.9784], ["Mg", 0.1015, 0.6706, 0.8732], ["Mg", 0.4708, 0.8317, 0.6438], ["O", 0.5641, 0.3487, 0.2808], ["Mg", 0.8244, 0.3229, 0.0807], ["Mg", 0.1864, 0.2148, 0.9611], ["La", 0.7299, 0.5622, 0.0142], ["O", 0.2419, 0.069, 0.889], ["O", 0.6981, 0.6112, 0.2166], ["O", 0.6181, 0.3031, 0.7219], ["Mg", 0.3245, 0.1383, 0.1593], ["O", 0.1054, 0.44, 0.1968], ["La", 0.1666, 0.6158, 0.2785], ["O", 0.302, 0.2735, 0.2989], ["Mg", 0.1608, 0.9167, 0.5628], ["O", 0.7163, 0.2936, 0.4846], ["La", 0.4925, 0.6315, 0.2357], ["O", 0.6777, 0.0614, 0.3757], ["O", 0.1774, 0.8014, 0.4175], ["O", 0.9446, 0.9896, 0.9427], ["Mg", 0.6999, 0.2487, 0.8589], ["Mg", 0.6012, 0.0317, 0.536], ["O", 0.0857, 0.0455, 0.6556], ["La", 0.873, 0.2168, 0.3706], ["La", 0.2007, 0.4247, 0.7729], ["O", 0.3447, 0.5216, 0.3626], ["O", 0.3514, 0.4156, 0.603], ["O", 0.8153, 0.3602, 0.2422], ["Mg", 0.7269, 0.7082, 0.7338], ["Mg", 0.4609, 0.2787, 0.6418], ["O", 0.7312, 0.5487, 0.8115], ["Mg", 0.3094, 0.9528, 0.9867], ["Mg", 0.6946, 0.4585, 0.3162], ["Mg", 0.5996, 0.2217, 0.3891], ["O", 0.5444, 0.523, 0.6533], ["O", 0.6741, 0.0934, 0.9064], ["O", 0.2476, 0.0554, 0.4725], ["Mg", 0.9777, 0.2758, 0.6893], ["Mg", 0.5861, 0.4506, 0.7973], ["La", 0.2123, 0.3872, 0.4701], ["Mg", 0.9091, 0.0184, 0.5938], ["O", 0.5238, 0.9958, 0.6911], ["O", 0.5465, 0.8292, 0.2593], ["O", 0.8244, 0.7352, 0.0466], ["Mg", 0.3836, 0.3764, 0.9922], ["Mg", 0.9999, 0.8559, 0.3699], ["O", 0.4631, 0.9659, 0.9396], ["O", 0.6227, 0.1367, 0.1339], ["La", 0.712, 0.4751, 0.5777], ["O", 0.8648, 0.6443, 0.6409], ["Mg", 0.0766, 0.4769, 0.0197], ["O", 0.2507, 0.9608, 0.1375], ["O", 0.7462, 0.0411, 0.627], ["Mg", 0.6714, 0.9927, 0.7692], ["Mg", 0.382, 0.0417, 0.5848], ["O", 0.1637, 0.1777, 0.1183], ["O", 0.3651, 0.6818, 0.5929], ["Mg", 0.7545, 0.0725, 0.0555], ["O", 0.4255, 0.4793, 0.1182], ["Mg", 0.585, 0.0102, 0.2371], ["O", 0.7355, 0.9425, 0.1545], ["O", 0.0514, 0.8351, 0.1903], ["Mg", 0.9418, 0.466, 0.2201], ["O", 0.9806, 0.883, 0.5371], ["O", 0.5623, 0.7097, 0.0358], ["Mg", 0.7961, 0.9602, 0.3059], ["Mg", 0.395, 0.0319, 0.7953], ["O", 0.4791, 0.9115, 0.4848], ["O", 0.9104, 0.4205, 0.6393], ["O", 0.1137, 0.6473, 0.0453], ["O", 0.0417, 0.5155, 0.8474], ["O", 0.8209, 0.8083, 0.3602], ["O", 0.6774, 0.3515, 0.9971], ["O", 0.9715, 0.7763, 0.8275], ["Mg", 0.8525, 0.8445, 0.9234], ["Mg", 0.5537, 0.8238, 0.9074], ["O", 0.2259, 0.8177, 0.9283], ["Mg", 0.5743, 0.2911, 0.123], ["La", 0.0325, 0.029, 0.1398], ["O", 0.112, 0.5593, 0.4873], ["La", 0.6362, 0.7762, 0.4437], ["O", 0.4253, 0.063, 0.2696], ["O", 0.7082, 0.8415, 0.8409], ["O", 0.3547, 0.1701, 0.7073], ["Mg", 0.9742, 0.7648, 0.6546], ["O", 0.9465, 0.0245, 0.3181], ["O", 0.4249, 0.2258, 0.0466], ["Mg", 0.9332, 0.1579, 0.9004], ["O", 0.3127, 0.7211, 0.1813], ["Mg", 0.2856, 0.7715, 0.7535], ["Mg", 0.8979, 0.5264, 0.7671], ["O", 0.9716, 0.6233, 0.2551], ["O", 0.0703, 0.2549, 0.3771], ["Mg", 0.8283, 0.6533, 0.3169], ["O", 0.8242, 0.5242, 0.4173], ["O", 0.1389, 0.7728, 0.6707]]}, "structure_after_r2scan": {"lattice_angstrom": [[11.648, 0.121, -0.046], [0.121, 11.91, -0.06], [-0.046, -0.06, 11.811]], "sites_fractional": [["Mg", 0.6841, 0.7891, 0.1412], ["O", 0.5836, 0.5789, 0.4187], ["O", 0.9236, 0.1782, 0.5531], ["O", 0.1387, 0.2794, 0.6202], ["O", 0.0748, 0.2278, 0.8369], ["O", 0.2539, 0.6118, 0.8082], ["O", 0.4819, 0.1714, 0.5037], ["Mg", 0.358, 0.1485, 0.3921], ["O", 0.909, 0.4657, 0.0555], ["Mg", 0.532, 0.104, 0.9962], ["O", 0.3067, 0.9226, 0.6866], ["O", 0.4431, 0.4804, 0.871], ["O", 0.4465, 0.7404, 0.8119], ["O", 0.8421, 0.2255, 0.7809], ["Mg", 0.1899, 0.1564, 0.7298], ["O", 0.2209, 0.3809, 0.96], ["Mg", 0.4422, 0.5476, 0.5135], ["Mg", 0.147, 0.2884, 0.2354], ["Mg", 0.2055, 0.6892, 0.5407], ["Mg", 0.4026, 0.3964, 0.2634], ["O", 0.6251, 0.7655, 0.6243], ["Mg", 0.1865, 0.8003, 0.0987], ["Mg", 0.9704, 0.7091, 0.1188], ["La", 0.3435, 0.8912, 0.319], ["Mg", 0.7565, 0.21, 0.6326], ["Mg", 0.9528, 0.5384, 0.5287], ["Mg", 0.4141, 0.5889, 0.7296], ["Mg", 0.0972, 0.1518, 0.5108], ["O", 0.8885, 0.1741, 0.0608], ["La", 0.0957, 0.936, 0.8179], ["La", 0.3698, 0.6402, 0.9767], ["Mg", 0.1006, 0.6715, 0.8766], ["Mg", 0.4703, 0.8321, 0.6461], ["O", 0.5645, 0.3487, 0.2813], ["Mg", 0.8285, 0.3233, 0.0793], ["Mg", 0.1883, 0.2162, 0.961], ["La", 0.7324, 0.5625, 0.0132], ["O", 0.2396, 0.0668, 0.8893], ["O", 0.7015, 0.601, 0.2145], ["O", 0.6158, 0.3013, 0.7226], ["Mg", 0.3283, 0.1471, 0.1601], ["O", 0.1107, 0.4402, 0.199], ["La", 0.1708, 0.6144, 0.278], ["O", 0.3046, 0.273, 0.2991], ["Mg", 0.1598, 0.9161, 0.5604], ["O", 0.7132, 0.2954, 0.4847], ["La", 0.4962, 0.6286, 0.2359], ["O", 0.6764, 0.0614, 0.3759], ["O", 0.1789, 0.8014, 0.4162], ["O", 0.946, 0.9882, 0.9429], ["Mg", 0.6983, 0.2472, 0.8597], ["Mg", 0.5991, 0.0328, 0.5359], ["O", 0.0837, 0.0453, 0.6538], ["La", 0.8717, 0.2164, 0.3701], ["La", 0.1952, 0.4247, 0.7718], ["O", 0.3454, 0.52, 0.3646], ["O", 0.349, 0.4166, 0.6077], ["O", 0.8195, 0.3577, 0.2411], ["Mg", 0.7273, 0.7092, 0.7364], ["Mg", 0.4584, 0.2764, 0.6445], ["O", 0.7325, 0.5503, 0.8104], ["Mg", 0.3073, 0.9525, 0.9889], ["Mg", 0.6976, 0.4543, 0.3155], ["Mg", 0.5967, 0.222, 0.3902], ["O", 0.5452, 0.5223, 0.6525], ["O", 0.6725, 0.0943, 0.9054], ["O", 0.2458, 0.055, 0.4711], ["Mg", 0.9755, 0.2744, 0.6892], ["Mg", 0.5886, 0.4502, 0.7962], ["La", 0.2121, 0.3867, 0.4719], ["Mg", 0.9086, 0.0204, 0.5904], ["O", 0.5224, 0.9946, 0.6919], ["O", 0.5481, 0.8263, 0.2611], ["O", 0.8244, 0.7344, 0.0464], ["Mg", 0.3855, 0.3799, 0.9908], ["Mg", 0.0002, 0.8548, 0.3667], ["O", 0.4631, 0.966, 0.9432], ["O", 0.6217, 0.1381, 0.1338], ["La", 0.7136, 0.476, 0.576], ["O", 0.8655, 0.645, 0.6393], ["Mg", 0.079, 0.4784, 0.0209], ["O", 0.246, 0.9581, 0.1385], ["O", 0.7449, 0.0419, 0.6278], ["Mg", 0.671, 0.9921, 0.7695], ["Mg", 0.3797, 0.0397, 0.5867], ["O", 0.1645, 0.179, 0.1177], ["O", 0.3645, 0.6822, 0.5943], ["Mg", 0.7548, 0.0726, 0.0542], ["O", 0.424, 0.4801, 0.119], ["Mg", 0.5849, 0.0129, 0.2351], ["O", 0.7332, 0.9433, 0.1519], ["O", 0.0488, 0.8356, 0.1903], ["Mg", 0.9443, 0.4659, 0.2221], ["O", 0.976, 0.8822, 0.5338], ["O", 0.5632, 0.7093, 0.0362], ["Mg", 0.7961, 0.9598, 0.3038], ["Mg", 0.3934, 0.0302, 0.797], ["O", 0.4776, 0.9133, 0.4855], ["O", 0.9167, 0.4224, 0.641], ["O", 0.1166, 0.6469, 0.048], ["O", 0.0402, 0.5196, 0.8512], ["O", 0.819, 0.8067, 0.3527], ["O", 0.6781, 0.3523, 0.9965], ["O", 0.9702, 0.7759, 0.8256], ["Mg", 0.8533, 0.844, 0.9259], ["Mg", 0.5538, 0.8237, 0.9092], ["O", 0.2256, 0.8166, 0.9298], ["Mg", 0.5772, 0.2926, 0.1227], ["La", 0.0355, 0.0288, 0.1398], ["O", 0.1136, 0.5597, 0.4886], ["La", 0.6376, 0.7796, 0.446], ["O", 0.4241, 0.0627, 0.268], ["O", 0.7078, 0.8425, 0.8421], ["O", 0.3537, 0.1684, 0.7097], ["Mg", 0.9717, 0.7664, 0.6521], ["O", 0.9466, 0.0249, 0.3172], ["O", 0.4237, 0.2291, 0.0447], ["Mg", 0.9342, 0.1564, 0.8994], ["O", 0.3144, 0.7225, 0.1844], ["Mg", 0.2856, 0.7696, 0.7512], ["Mg", 0.8995, 0.5297, 0.7659], ["O", 0.9727, 0.6229, 0.2562], ["O", 0.0698, 0.2562, 0.377], ["Mg", 0.8273, 0.6499, 0.318], ["O", 0.8284, 0.5204, 0.4158], ["O", 0.1377, 0.7761, 0.6673]]}, "run_times": ["r²SCAN and HSE06 on the channel's crystal in our DFT code (4 atoms): 11 s on 16 vCPUs (Intel Xeon).", "melt, quench and vibrations of the glass with PET-MAD, 6 runs (126 atoms): 1,002 to 2,464 s each on 4 vCPUs (AMD EPYC, Intel Xeon).", "r²SCAN relaxation of the glass in our DFT code, 6 runs (126 atoms): 178 to 383 s each on 16 vCPUs (AMD EPYC, Intel Xeon).", "levels of the glass in our DFT code, once with HSE06 and twice with dielectric-dependent PBE0, 6 runs (126 atoms): 284 to 640 s each on 16 vCPUs (AMD EPYC, Intel Xeon).", "melt and quench of the insulator on the channel with PET-MAD, 10 runs (303 atoms): 754 to 2,238 s each on 16 vCPUs (AMD EPYC, Intel Xeon).", "r²SCAN relaxation of the stack in our DFT code, 10 runs (393 atoms): 368 to 1,108 s each on 16 vCPUs (AMD EPYC, Intel Xeon)."]}